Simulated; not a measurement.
{"formula": "Ac2MgFeO6", "space_group": "C2/m", "property": "refractive index and optical absorption", "method": {"name": "r²SCAN+U by independent particles, moved to HSE06's gap, without excitons, local fields, phonons or spin–orbit coupling", "program": "dft", "known_error": "We have no test on magnets, and in our tests on 54 other crystals with direct gaps over 1.2 eV, it missed the refractive index measured below the gap by 3% on average."}, "notes": ["HSE06 can hold up moments and open a false gap in a compound that is really a metal, as many with one d electron or a mixed valence are.", "The onsets share the error of HSE06's gap. In our tests on 44 magnetic insulators of 3d metals, HSE06 missed the measured gap, mostly an edge of absorption, by 0.7 eV on average, and was usually too wide.", "Coordinates of k are in the reciprocal axes of the conventional cell.", "The remaining notes are on the crystal's structure and ground state.", "In our tests on oxides, the gap in r²SCAN with a U missed measured ones by 0.5 eV on average, and was about as often too wide as too narrow.", "r²SCAN+U can choose the wrong magnetic order, or give one to a crystal that really has none."], "caution": "Some of these results are doubtful; see the notes after them.", "structure": {"cell": {"a": 9.8, "b": 5.512, "c": 5.56, "beta": 123.83}, "sites": [["Mg", "2a", 0, 0, 0], ["Fe", "2d", 0, 0.5, 0.5], ["Ac", "4i", 0.249, 0, 0.7484], ["O", "4i", 0.2464, 0, 0.2026], ["O", "8j", 0.0225, 0.2607, 0.2853]], "relaxed_in": "r²SCAN+U (U = 2.5 eV on Fe)", "starting_structure": "a calculated one from the Alexandria database"}, "values": {"refractive_index_at_long_wavelengths": 2.33, "electronic_permittivity": 5.45, "refractive_index_at_589_nm": 2.55, "refractive_index_at_589_nm_by_polarisation": {"perpendicular to the bc plane": 1.82, "along b": 2.86, "along c": 2.98}, "birefringence_at_long_wavelengths": 0.197, "birefringence_at_589_nm": 1.16, "abbe_number": null, "onset_of_direct_absorption_at_1_per_μm_eV": 1.76, "onset_above_band_gap_eV": 0.25, "onset_of_direct_absorption_at_10_per_μm_eV": 2.11, "direct_absorption_at_589_nm_per_μm": 9.9, "efficiency_of_an_ideal_solar_cell_0.5_μm_thick_by_direct_absorption_percent": 22.7}, "ground_state": {"method": "r²SCAN+U", "program": "dft", "energy_above_hull_meV_per_atom": 0, "magnetic_order": "ferromagnetic", "kind_of_order_is_decided_in_this_method": false}, "notes_on_the_results": {"notes": ["Every transition is moved up by 1.17 eV, which makes the least direct gap 1.76 eV, as in HSE06. The band gap in HSE06 is 1.51 eV, and without phonons nothing is absorbed between the two.", "The transition across r²SCAN+U's least direct gap, at a point near k = (1, 0.47, −0.5), is weak: its Kane energy 2|p|²/m is 0.30 eV, as a mean over polarisations. No transition at that point up to 3.0 eV higher has a mean Kane energy of 1 eV.", "Some polarisation reaches 1 per μm at 1.76 eV, and at 1.93 eV all of them do, a spread of 0.18 eV. The first polarisation lies perpendicular to the bc plane and the last along b, 90° apart.", "Up to 9 eV, the mean ε₂, smoothed by 0.1 eV, has peaks of 2.5 at 2.2 eV, 4.5 at 3.2 eV, 2.5 at 4.2 eV and 4.2 at 5.3 eV.", "Light of 589 nm lies above the direct gap, so the index there is the real part of a complex one, which we haven't tested and which can change fast with the wavelength. The mean index doesn't rise from 656 nm to 486, where it is 2.69 and 2.23, so it has no Abbe number.", "The mean indices, the absorption, its onsets and the efficiency are from n and k averaged over the three principal polarisations, whose permittivities are the eigenvalues of the complex tensor. The electronic permittivity is the mean of those eigenvalues in the static limit, and so needn't be the mean index squared. At 589 nm the three polarisations have indices of 1.82, 2.86 and 2.98, and coefficients 4πk/λ of 21, 3.8 and 4.9 per μm. The onsets that are given for single polarisations are for linear ones, which needn't be these. Where the polarisations differ much, a real film or powder can be far from their mean, depending on its grains' size and orientation.", "Sunlight (AM1.5G) offers 28.7 mA/cm² above the band gap of 1.51 eV, of which a film 500 nm thick on a mirror, with no reflection at its front, absorbs 20.6 by direct transitions. With only the radiative loss of a perfect absorber with that gap, a film's efficiency would be 22.7%. That is as uncertain as the absorption near the edge.", "The shift exceeds the gap that it corrects, so the strength of the absorption near the edge is uncertain. Where that absorption is strong, the index is uncertain too, even at long wavelengths. In a magnet one shift for all transitions is crude, and those within an ion's own shell, which colour many such crystals, are missing.", "The remaining notes are on the crystal's structure and ground state.", "The magnetic order is undecided, since the lowest states are too close to rank with confidence."]}, "run_times": {"this_property": ["HSE06 single point with band energies (10 atoms, 60 k-points, bands at 6 k-points, spin-polarised): 39 s on 16 vCPUs (Intel Xeon).", "r²SCAN+U single point with independent-particle optics, 2 runs (10 atoms, 300 k-points, spin-polarised): 32 s (1 k-point for the optics, 43 empty bands) and 2.6 min (58 empty bands, k·p interpolation between the k-points) on 16 vCPUs.", "Together these used 61 vCPU-minutes."]}}